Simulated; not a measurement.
{"material": "amorphous Al₇₂B₂₈ oxynitride with 36% N", "family": "silicate glasses and oxynitrides", "design": {"base": "Al", "second": "B", "second_percent": 28, "third": null, "third_percent": 0, "fourth": null, "fourth_percent": 0, "nitrogen": 36}, "nominal_atomic_percent": {"Al": 31.7, "B": 12.33, "N": 20.15, "O": 35.82}, "method": "One cell of this glass, which learned potentials quenched from the melt and DFT then relaxed. One cell's values scatter about the glass's. Springs kept the hot anions from pairing. So fast a quench leaves more disorder than a real glass has, and the composition may really crystallise or unmix. VASP then calculated the cells in r²SCAN+rVV10 at one k-point, without spin. A cell counts as relaxed if no force is over 0.15 eV/Å. A learned potential proposes how the ions follow a strain or a field, and directions in which it slides are pinned. That can leave one cell's modulus a fifth too high. The moduli are Voigt's averages, an upper bound. Neighbours are counted within 1.32 times the cation's usual distance to its three nearest anions, and their means are over the cations. The mean bond length averages each kind of bond's median. The formation energy is from the elements' crystals and molecules, whose runs had their own cutoff and k-meshes, with no correction. The electrons' responses are plain r²SCAN's. The spectrum is of independent electrons on a finer mesh, with the empty bands raised by HSE06's shift. Tauc's line is fitted where α is 30,000 to 200,000 per cm, and no gap is given where it ends well below the cells' lowest transitions. The index is at 633 nm, from ε∞ in a finite field, with that spectrum's dispersion.", "check_against_measurements": {"summary": "Against measurements on dense films and bulk glasses of oxides and oxynitrides, this method's mean error, and its root-mean-square error in a change, were: density 1% low and 5% (45 cases); Young's modulus 18% low and 21% (29 cases); index 1% high and 3% (34 cases); dielectric constant κ 3% low and 37% (76 cases); Tauc gap 13% low and 23% (31 cases, and 1 with no value). Over amorphous materials of all sorts, they were 1% high and 2% for 50 bond lengths, and 1% high and 13% for 53 coordination numbers. No formation energy or thermal conductivity was compared.", "properties": {"density": {"bar": "met", "least_change_taken_as_resolved": "12%"}, "Young's modulus": {"bar": "missed, with an error in a change of 21% (23% among films), against a bar of 11% and 64% for predicting no change", "least_change_taken_as_resolved": "26%"}, "refractive index": {"bar": "missed, with an error in a change of 4.1% among films, against a bar of 3.5% and 19% for predicting no change", "least_change_taken_as_resolved": "7%"}, "dielectric constant κ": {"bar": "missed, with an error in a change of 37% (45% among films), against a bar of 15% and 90% for predicting no change", "least_change_taken_as_resolved": "57%"}, "Tauc gap": {"bar": "missed, with an error in a change of 23%, against a bar of 9% and 39% for predicting no change", "least_change_taken_as_resolved": "26%"}, "mean bond length": {"bar": "missed, with an error in a change of 2.7% among films, against a bar of 2% and 22% for predicting no change", "least_change_taken_as_resolved": "4%"}, "mean coordination number": {"bar": "missed, with an error in a change of 13% (15% among films), against a bar of 10% and 69% for predicting no change", "least_change_taken_as_resolved": "17%"}}}, "caution": "Some of these results are doubtful; see the notes after them.", "atoms_in_the_cell": {"Al": 32, "B": 12, "N": 20, "O": 36}, "density_g_per_cm3": 2.64, "youngs_modulus_gpa": 116.11, "mean_coordination": 3.795, "mean_bond_length_angstrom": 1.745, "formation_energy_ev_per_atom": -2.304, "bulk_modulus_gpa": 93.671, "shear_modulus_gpa": 44.885, "failures": [], "structure_from_the_learned_potential": {"cubic_cell_side_angstrom": 10.517, "positions_angstrom": {"Al": [[2.296, 3.671, 8.353], [9.322, 5.549, 4.587], [6.582, 3.218, 5.751], [7.301, 9.285, 5.557], [9.361, 2.559, 4.344], [4.677, 8.923, 9.459], [0.672, 2.342, 9.981], [2.277, 8.2, 0.563], [4.233, 9.151, 6.478], [0.907, 3.347, 5.827], [3.814, 3.6, 4.717], [0.874, 7.688, 5.468], [6.844, 10.464, 7.963], [6.513, 6.313, 8.863], [9.609, 9.088, 0.44], [10.503, 5.817, 7.634], [0.477, 8.829, 8.487], [0.234, 0.057, 5.761], [0.422, 7.082, 2.538], [6.74, 0.537, 0.448], [6.539, 5.144, 3.156], [5.685, 6.287, 5.436], [9.059, 1.562, 1.664], [4.208, 5.701, 9.827], [4.969, 0.794, 5.319], [2.564, 9.59, 3.8], [5.748, 8.033, 3.334], [4.069, 10.277, 1.773], [5.404, 2.306, 2.758], [1.974, 5.194, 0.566], [6.959, 3.761, 0.267], [9.725, 5.97, 0.335]], "B": [[7.651, 9.474, 2.376], [4.432, 4.224, 1.891], [1.387, 0.88, 1.756], [8.451, 1.941, 9.313], [1.417, 0.832, 8.043], [8.261, 7.147, 2.156], [8.645, 4.473, 2.107], [7.822, 5.991, 6.776], [5.229, 4.078, 8.326], [3.335, 6.346, 5.598], [8.597, 0.083, 4.141], [8.263, 8.331, 8.63]], "N": [[1.928, 1.878, 8.644], [2.412, 0.328, 2.393], [9.482, 7.503, 1.405], [5.258, 2.392, 4.621], [0.371, 1.403, 1.043], [6.044, 4.659, 9.486], [0.762, 10.323, 7.529], [8.824, 3.207, 2.601], [7.202, 8.077, 2.218], [6.555, 6.204, 7.079], [5.882, 10.23, 6.42], [7.707, 2.068, 0.083], [1.129, 9.306, 4.824], [5.409, 0.915, 1.631], [7.38, 10.029, 3.693], [8.315, 10.214, 1.273], [9.08, 5.799, 6.419], [8.298, 5.748, 2.878], [5.88, 3.933, 1.882], [3.859, 4.526, 8.456]], "O": [[0.873, 8.91, 10.269], [5.297, 6.339, 3.395], [1.544, 3.891, 10.062], [0.511, 7.535, 7.25], [2.559, 2.992, 5.638], [6.563, 7.818, 4.949], [3.721, 9.212, 0.388], [3.747, 4.913, 0.948], [4.161, 7.451, 5.857], [6.081, 10.065, 9.55], [0.968, 4.365, 7.315], [6.683, 4.786, 4.867], [0.603, 5.562, 1.553], [8.469, 4.754, 0.689], [2.617, 6.644, 10.274], [9.658, 2.536, 9.213], [2.04, 6.369, 5.404], [8.959, 10.13, 5.429], [10.368, 6.036, 9.316], [1.857, 8.005, 2.255], [4.136, 5.222, 5.424], [0.147, 1.796, 5.502], [9.299, 9.06, 9.177], [3.578, 10.281, 5.225], [7.908, 7.233, 9.315], [4.312, 9.065, 3.096], [3.696, 9.147, 8.087], [5.771, 3.338, 7.311], [3.733, 3.589, 2.89], [8.019, 2.418, 5.406], [7.687, 8.873, 7.508], [5.149, 7.212, 9.541], [10.317, 4.109, 4.662], [9.417, 0.912, 3.434], [10.359, 6.921, 4.188], [7.929, 1.206, 8.298]]}}, "structure_relaxed_by_dft": {"cubic_cell_side_angstrom": 10.516, "positions_angstrom": {"Al": [[2.3, 3.675, 8.352], [9.334, 5.541, 4.581], [6.578, 3.208, 5.77], [7.286, 9.282, 5.552], [9.364, 2.556, 4.34], [4.688, 8.919, 9.474], [0.68, 2.344, 9.965], [2.289, 8.212, 0.573], [4.219, 9.135, 6.483], [0.907, 3.337, 5.831], [3.81, 3.589, 4.72], [0.857, 7.692, 5.466], [6.84, 10.461, 7.954], [6.526, 6.31, 8.879], [9.612, 9.114, 0.435], [10.512, 5.817, 7.636], [0.489, 8.829, 8.494], [0.216, 0.053, 5.763], [0.426, 7.103, 2.542], [6.745, 0.549, 0.434], [6.54, 5.14, 3.172], [5.677, 6.277, 5.453], [9.064, 1.566, 1.656], [4.223, 5.7, 9.836], [4.925, 0.794, 5.334], [2.538, 9.567, 3.774], [5.729, 8.015, 3.336], [4.079, 10.29, 1.774], [5.401, 2.315, 2.761], [1.971, 5.203, 0.555], [6.972, 3.768, 0.272], [9.723, 5.997, 0.329]], "B": [[7.638, 9.47, 2.36], [4.438, 4.236, 1.894], [1.395, 0.891, 1.751], [8.457, 1.948, 9.3], [1.437, 0.828, 8.03], [8.246, 7.161, 2.155], [8.655, 4.478, 2.111], [7.826, 5.973, 6.771], [5.218, 4.076, 8.329], [3.325, 6.335, 5.607], [8.593, 0.085, 4.139], [8.271, 8.33, 8.624]], "N": [[1.948, 1.879, 8.634], [2.427, 0.358, 2.4], [9.477, 7.529, 1.416], [5.259, 2.382, 4.623], [0.373, 1.389, 1.019], [6.033, 4.663, 9.501], [0.775, 10.317, 7.524], [8.819, 3.205, 2.598], [7.172, 8.073, 2.197], [6.561, 6.187, 7.092], [5.864, 10.228, 6.416], [7.724, 2.081, 0.078], [1.09, 9.307, 4.796], [5.418, 0.938, 1.622], [7.395, 10.005, 3.688], [8.31, 10.224, 1.265], [9.088, 5.789, 6.418], [8.297, 5.752, 2.885], [5.886, 3.942, 1.885], [3.857, 4.537, 8.45]], "O": [[0.877, 8.913, 10.279], [5.281, 6.323, 3.402], [1.55, 3.888, 10.063], [0.505, 7.54, 7.249], [2.561, 2.969, 5.647], [6.548, 7.806, 4.953], [3.726, 9.224, 0.394], [3.741, 4.909, 0.947], [4.16, 7.434, 5.878], [6.086, 10.062, 9.548], [0.97, 4.361, 7.312], [6.67, 4.775, 4.883], [0.61, 5.592, 1.552], [8.481, 4.771, 0.687], [2.633, 6.66, 10.288], [9.673, 2.536, 9.185], [2.029, 6.379, 5.402], [8.941, 10.14, 5.444], [10.406, 6.045, 9.321], [1.862, 8.041, 2.275], [4.126, 5.209, 5.428], [0.142, 1.791, 5.503], [9.307, 9.068, 9.171], [3.558, 10.253, 5.222], [7.937, 7.22, 9.313], [4.311, 9.066, 3.088], [3.697, 9.129, 8.101], [5.767, 3.312, 7.323], [3.745, 3.585, 2.898], [8.018, 2.422, 5.402], [7.676, 8.87, 7.509], [5.171, 7.215, 9.569], [10.331, 4.101, 4.652], [9.415, 0.916, 3.428], [10.358, 6.916, 4.184], [7.928, 1.199, 8.294]]}}, "notes_on_the_results": {"known_limit": "Over the 6 cells of amorphous Al₇₂B₂₈ oxynitride with 36% N, 6 of the 74 B atoms have only two neighbours. The learned potential's fast quench often leaves such atoms, so boron's coordination here, and the properties that depend on it, needn't be a real glass's."}, "run_times": ["melt and quench on the learned potential PET-MAD-S 1.6 (with VASP's single points, to correct its pressure), 6 runs (100 to 102 atoms): 5,581 to 6,605 s each on 4 vCPUs (AMD EPYC).", "r²SCAN+rVV10 relaxation in VASP, 6 runs (100 to 102 atoms): 200 to 619 s each on 16 vCPUs (AMD EPYC).", "r²SCAN response to a field in VASP, 4 runs (100 to 102 atoms): 495 to 832 s each on 16 vCPUs (AMD EPYC).", "r²SCAN+rVV10 force constants in VASP, 4 runs (100 to 102 atoms): 361 to 624 s each on 16 vCPUs (AMD EPYC).", "r²SCAN+rVV10 elastic constants in VASP, 6 runs (100 to 102 atoms): 476 to 807 s each on 16 vCPUs (AMD EPYC).", "HSE06 levels in VASP, 4 runs (100 to 102 atoms): 80 to 130 s each on 16 vCPUs (AMD EPYC).", "r²SCAN optical spectrum in VASP, 4 runs (100 to 102 atoms): 255 to 586 s each on 16 vCPUs (AMD EPYC)."]}